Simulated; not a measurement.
{"formula": "Y5TiAs6", "space_group": "C2/m", "property": "optical response and colour of a metal", "method": {"name": "r²SCAN", "program": "dft", "known_error": "In our tests on 21 metals, its reflectance near 633 nm missed the measured one by 4 percentage points in the median, but by 19 to 28 in copper, TiN and AuAl₂, and in an earlier test by 38 in VN."}, "notes": ["The spectrum is that of independent particles, without local fields or spin–orbit coupling. The free electrons' damping isn't calculated, but taken as 0.1 eV. The transitions between bands are smeared by 0.1 eV, and their lifetimes, which would smooth peaks and dips, are left out.", "A reflectance is a flat surface's at normal incidence, and the colour is that of its mirror reflection in daylight. They and ε are means over polarisations. The film is free-standing and has that mean ε, and the sunlight is AM1.5G. The sphere is far smaller than the wavelength, and a value for a range is a mean over photon energy.", "The lowest plasmon is taken as the first energy at which ε₁ rises through zero with an ε₂ under 2, or under 5 if that zero is sharp. The strongest peak of energy loss can lie far higher. Over 8 eV ε₁ often grazes zero, so the plasmon can be many eV wide, and another zero could have counted. Its energy hasn't been tested against measurement."], "values": {"unscreened_plasma_energy_of_free_electrons_eV": 2.72, "least_unscreened_plasma_energy_over_polarisations_eV": 2.55, "polarisation_of_plasmon_and_onset": "in the direction in which the crystal conducts best", "lowest_plasmon_eV": 16.65, "interband_onset_eV": null, "reflectance_percent": {"450 nm": 40, "550 nm": 39, "633 nm": 40, "650 nm": 40}, "permittivity_at_633_nm": {"ε1": 9.1, "ε2": 12}, "interband_ε2": {"0.5 eV": 9.1, "0.75 eV": 5.9, "1 eV": 7.7, "1.25 eV": 11, "1.5 eV": 10, "2 eV": 12, "3 eV": 11, "5 eV": 8.9}, "colour_CIELAB": {"L*": 69, "a*": 1, "b*": -1, "C*": 1}, "sunlight_absorbed_by_an_opaque_piece_percent": 61, "daylight_through_a_10_nm_film_percent": 34, "width_of_hyperbolic_range_eV": 0.0, "absorption_of_a_small_sphere_in_water_um2_per_um3": {"400 to 700 nm": 13, "700 to 1350 nm": 5.2}, "mean_interband_ε2_from_800_to_2500_nm": 8.4}, "structure": {"cell": {"a": 6.999, "b": 12.112, "c": 6.998, "beta": 109.58}, "sites": [["Y", "2a", 0, 0, 0], ["Y", "4g", 0, 0.3296, 0], ["Y", "4h", 0, 0.1655, 0.5], ["Ti", "2d", 0, 0.5, 0.5], ["As", "4i", 0.2638, 0, 0.7421], ["As", "8j", 0.2382, 0.3411, 0.739]], "relaxed_in": "r²SCAN", "starting_structure": "a guess, made by putting other elements into a known structure and scaling its cell"}, "ground_state": {"method": "r²SCAN", "program": "dft", "energy_above_hull_meV_per_atom": 65, "magnetic_order": "none"}, "notes_on_the_results": {"notes": ["The free electrons' plasma energy is 2.72 eV (2.9 at 43° from a, 2.7 at 24° from c and 2.6 along b). The plasmon is given for light polarised in the direction in which the crystal conducts best. That polarisation's ε₁ first rises through zero at 0.75 eV, but with an ε₂ of 7.1 that is too damped to count as a plasmon. The lowest zero that is sharp, or has little loss, is the plasmon at 16.65 eV.", "Up to 8 eV, the mean ε₂ of the transitions between bands has a local peak of 12 at 2.1 eV. For light polarised in the direction in which the crystal conducts best, the ε₂ of the transitions between bands is already over 1 at 0.3 eV, the lowest energy that is looked at, so no onset is given. A clear window, in which it stays under 1 just above the plasmon, is looked for only where the plasmon lies under 5 eV.", "Between 0.5 and 5 eV, a small sphere of it in water absorbs with its most prominent peak at 0.71 eV, where its cross-section for each volume is 8.4 μm² per μm³ and ε is −2.5 + 7.3i for the polarisation that absorbs most. By 5 eV that cross-section has risen further, to 46. The sphere's plasmon needs ε₁ near −3.5 and a small ε₂.", "From 5.80 eV to 6.11 eV, ε₁ is negative for one polarisation and positive for another, and that is the widest of several such stretches. But to count as hyperbolic it has to be larger in size than ε₂ in both, and no such range is 0.05 eV wide. Within that stretch it comes nearest at 6.06 eV, where ε is −0.14 + 8.2i at 33° from a and 0.17 + 8.2i at 14° from c."]}, "run_times": {"this_property": ["r²SCAN single point with independent-particle optics (12 atoms, 240 k-points, 190 bands, k·p interpolation between the k-points): 65 s on 16 vCPUs (AMD EPYC)."]}}